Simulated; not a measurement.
{"formula": "LiPrO2", "space_group": "P2_1/c", "property": "large polarons", "method": {"name": "r²SCAN, by Fröhlich's model and Feynman's solution of it, from the band masses, the Born charges and the vibrations at Γ", "program": "our DFT code", "known_error": "In our tests on six simple semiconductors and halides, the electrons' coupling lay within 20% of the value that follows from measurements in five (listed by Devreese, arXiv:cond-mat/0004497) and was half of it in CuCl (whose measured phonon we took from memory), and holes, edges of d or f bands and compounds of Pb, Bi or Po weren't tested; none of those tests used our PAW files with 4f in the core."}, "notes": ["With 4f held in the core, the band edges are those of the other electrons, and the real crystal may have a 4f level between them.", "Masses are in electron masses, at the polar phonons' energy from each band edge, and α is the Fröhlich coupling. The model leaves out short-range forces, which can trap a carrier whatever its α.", "Here k is in the reciprocal vectors of the cell that is given.", "The remaining notes are on the crystal's structure and ground state.", "Pr is calculated as trivalent, with its 4f electrons held in the core, so their moment and levels are left out. Its PAW file is pslibrary's, regenerated with an added f projector that was set by agreement with VASP.", "Pr's filled 4f level can really lie above the anions' bands, and narrow the gap greatly.", "The gap in r²SCAN is usually too narrow, unless a real 4f level lies inside it."], "caution": "The crystal's structure or ground state is in some doubt; see the notes after the results.", "structure": {"cell": {"a": 5.813, "b": 6.146, "c": 5.827, "beta": 102.26}, "sites": [["Li", "4e", 0.1638, 0.1418, 0.1888], ["Pr", "4e", 0.2989, 0.57, 0.1984], ["O", "4e", 0.0733, 0.6305, 0.7961], ["O", "4e", 0.4084, 0.2386, 0.9838]], "relaxed_in": "r²SCAN", "starting_structure": "a calculated one from the Materials Project"}, "values": {"electron_frohlich_coupling": 3.35, "electron_polaron_binding_meV": 240, "electron_polaron_mass_m_e": 3.8, "hole_frohlich_coupling": 3.72, "hole_polaron_binding_meV": 267, "hole_polaron_mass_m_e": null, "mean_longitudinal_polar_phonon_meV": 68}, "ground_state": {"method": "r²SCAN", "program": "our DFT code", "energy_above_hull_meV_per_atom": 0, "magnetic_order_without_4f_moments": "none"}, "notes_on_the_results": {"notes": ["ε∞ is 4.13 and ε₀ is 16.9, and 1/ε∞ − 1/ε₀, as a mean over directions, is 0.183. The longitudinal polar modes that screen most lie between 51 and 81 meV.", "Electrons, at the zone-boundary point k = (0.5, 0, 0): the conductivity mass is 1.4, and α uses ⟨√m⟩² = 1.7. Summed over the polar modes, α is 3.35, and with a mean phonon of 68 meV the length √(ħ/2mω) is 5.7 Å. The polaron is bound by 240 meV, and its mass is 3.8. With the band's anisotropy, the coupling adds to the polaron's mass, to first order, as α = 4.46 would in a round band. By direction and band, the masses run from about 0.62 to 7.1 or more, so one mass stands for them only roughly. So heavy a carrier, with so short a length, may really be a small polaron, which this model doesn't describe. The band is no ellipsoid, and by a rough estimate its warping could change the polaron's mass by a tenth to a fifth.", "Holes, at Γ: the conductivity mass is 1.9, and α uses ⟨√m⟩² = 2.1. Summed over the polar modes, α is 3.72, and with a mean phonon of 68 meV the length √(ħ/2mω) is 5.2 Å. The polaron is bound by 267 meV, and its mass is 5.8. With the band's anisotropy, the coupling adds to the polaron's mass, to first order, as α = 5.06 would in a round band. By direction and band, the masses run from about 0.61 to 7.0 or more, so one mass stands for them only roughly. So heavy a carrier, with so short a length, may really be a small polaron, which this model doesn't describe. The band is no ellipsoid, and by a rough estimate its warping could change the polaron's mass by over a fifth. So the polaron's mass counts as no value.", "Each band within 0.12 eV of an edge is calculated out to 0.4 Å⁻¹ from it, and interpolated smoothly between the calculated directions. The conductivity mass is from the carriers' mean squared speed in those bands, by Boltzmann's weights. Their kT is set to two fifths of the phonons' energy, so that a parabolic band's current would be carried at that energy.", "For the coupling and the range of masses, a band is taken as a parabola in each direction, which understates α and the polaron's mass where it flattens further out. Where it doesn't reach the phonons' energy, the parabola is fitted where it comes nearest to that, and is rough. In the coupling, a split-off band counts by its Boltzmann factor at 300 K, or is left out if it's over 0.04 eV away and flat in some direction. A polaron's mass is the conductivity mass times the factor that Feynman's whole solution gives for the ellipsoid that best fits its band.", "The remaining notes are on the crystal's structure and ground state.", "Learned potentials relaxed some other structures of this formula and put them higher, and DFT didn't calculate them, so one may still be lower."]}, "run_times": {"this_property": ["Our DFT code, r²SCAN DFPT Γ-point phonons, permittivity and Born charges with their ground state (16 atoms, 48 k-points, 4×4×4 k-mesh for the field's response in a reduced basis, 128-point k-mesh for the sum of the electric susceptibility): 4.5 min on 16 vCPUs (AMD EPYC).", "Our DFT code, r²SCAN single point with band energies, 2 runs (16 atoms, 48 k-points, bands at 105 k-points): 5 to 11 s each on 16 vCPUs.", "Together these used 77 vCPU-minutes."]}}